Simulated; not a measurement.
{"formula": "SrGdFe4C4", "space_group": "P4/mmm", "property": "Bader charges", "method": {"name": "r²SCAN, with Bader's analysis of the density", "program": "our DFT code", "known_error": "In our tests on over 100 crystals, our DFT code's and VASP's mean charges of an element differed by 0.01 e in the median, and by about 0.3 e at most, in perchlorates, where our DFT code's match a calculation with all the electrons."}, "notes": ["A Bader charge is not an oxidation state: in a salt it's usually smaller, and in an alloy it also counts how the atoms share the space.", "Our own script averages the atoms' charges, and gives any maximum of the density on a bond between two like atoms of a non-metal or metalloid to those atoms.", "Electrons between the atoms, as in an electride, count as an atom's unless the density has a maximum there.", "The remaining notes are on the crystal's structure and ground state.", "r²SCAN puts the magnetic metals Cr, Fe and Co too low in energy beside many of their compounds, so one that has been made can seem unstable, most of all where that element is among its competing phases.", "r²SCAN can give a metal moments that are too large, or that the real one lacks, and can choose the wrong order."], "caution": "The crystal's structure or ground state is in some doubt; see the notes after the results.", "values": {"mean_charges_e": {"Sr": 1.37, "Gd": 1.58, "Fe": 0.56, "C": -1.3}, "mean_basin_volumes_Å3": {"Sr": 17.6, "Gd": 16.2, "Fe": 9.5, "C": 12.3}}, "structure": {"cell": {"a": 3.469, "c": 10.08}, "sites": [["Sr", "1a", 0, 0, 0], ["Gd", "1d", 0.5, 0.5, 0.5], ["Fe", "4i", 0, 0.5, 0.2627], ["C", "2g", 0, 0, 0.3441], ["C", "2h", 0.5, 0.5, 0.1826]], "relaxed_in": "r²SCAN", "starting_structure": "a calculated one, made by putting other elements into a structure from the Materials Project or the Crystallography Open Database and relaxing it with the learned potential PET-OMat"}, "ground_state": {"method": "r²SCAN", "program": "our DFT code", "energy_above_hull_meV_per_atom": 151, "magnetic_order": "ferrimagnetic", "kind_of_order_is_decided_in_this_method": false}, "notes_on_the_results": {"notes": ["The remaining notes are on the crystal's structure and ground state.", "The magnetic order is undecided, since the lowest states are too close to rank with confidence."]}, "run_times": {"this_property": ["Our DFT code, r²SCAN single point with Bader charges (10 atoms, 784 k-points, spin-polarised): 2.6 min on 16 vCPUs (Intel Xeon)."]}}